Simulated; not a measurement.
{"material": "amorphous SiO₂/largely crystalline HfO₂ with an oxide layer of 50% Rb and 50% Zr", "family": "dipole layers between amorphous silica and largely crystalline hafnia", "design": {"dopant": "Rb", "codopant": "Zr", "share": 50}, "added_cations_1e14_per_cm2": {"Rb": 3.63, "Zr": 3.63}, "method": "Learned potentials made this structure. NEP89 quenched the two films, and PET-MAD relaxed them, and then, with every mass set to 25 u, melted the middle of the stack at 5000 K, held it at 3200 K for 4.5 ps, cooled it to 1400 K in 9 ps and then to 100 K, and relaxed it. r²SCAN at 500 eV (PAW, Γ point, dipole correction) then relaxed it for up to 12 steps, towards 0.12 eV/Å. Atoms tagged 0 stayed where the potentials put them, and those tagged 2 moved as one body. The undoped stacks' and crystalline oxides' values were calculated beforehand in the DFT code, with the same PAW files. A threshold shift is the vacuum step of a blank, which is the same stack with a layer of HfO₂, less this stack's.", "check_against_measurements": "This method missed its check: for six elements, differences between mean shifts were 0.32 V off, where 0.25 was allowed and predicting no change gives 0.44. That supports a large change's direction, and not its size. The other quantities are unchecked. No measured shift was compared for Rb. No measured shift was compared for Zr.", "limits": "There is no silicon channel, gate metal or fixed charge, and the layer was put at the interface by hand. The potentials have no explicit long-range electrostatics. PET-MAD's energies favour large dipoles more than r²SCAN's do, so it probably exaggerates differences between layers. The slab's free faces can set its gap. The melt's height is fixed by an assumed volume for each oxide, which the added thickness mostly repeats.", "note": "This is one small glass. Its step scatters from glass to glass by 0.6 to 1.2 V, depending on the layer, so only the mean of many is a prediction. A state's shares are as the DFT code divides it among the atoms, and another division would give other shares.", "zero_of_the_shifts": "The blank only adds HfO₂ to HfO₂, which should shift nothing, yet its vacuum step lies 0.26 ± 0.05 V from that of the stack with no layer, for an unknown cause. So the zero of these shifts is unsure by about that much, and those from the blank were mostly more negative than the measured ones.", "threshold_shift_of_all_cells_V": {"mean": -1.13, "standard_error": 0.084, "cells": 127, "mean_from_the_stack_with_no_layer": -0.869}, "r2SCAN": {"vacuum_step_hafnia_less_silica_eV": -0.274, "slab_gap_eV": 4.175, "highest_filled_state_shares": {"O": 0.91, "Si": 0.03, "Hf": 0.01, "Rb": 0.04, "Zr": 0.01}, "lowest_empty_state_shares": {"O": 0.52, "Si": 0.12, "Hf": 0.01, "Rb": 0.05, "Zr": 0.3}, "threshold_shift_V": -0.694, "largest_force_left_eV_per_angstrom": 0.111, "dopants": {"Rb": {"effective_coordination_number": 5.28, "oxygen_bond_angstrom": 2.949, "share_of_its_oxygens_on_Si": 0.89, "share_of_its_oxygens_on_Hf": 0.21}, "Zr": {"effective_coordination_number": 5.04, "oxygen_bond_angstrom": 2.052, "share_of_its_oxygens_on_Si": 0.6, "share_of_its_oxygens_on_Hf": 0.5}}, "Si_O_Si_bridges": 40, "oxygens_on_one_Si": 16, "O_O_bonds": 0}, "structure_from_the_learned_potentials": {"cell_angstrom": [10.5, 10.5, 30.0], "elements": "O O O Si O O Si O O Si Si Si O O Si Si O Si O Si O Si Si Si O O Si O Si O O O Si Si O O Si O O Si O O Si O O O O O O O O O O Si O Si Si O O Si O O O O O O O O Si O O O O Hf Hf O O O O O O O O Hf Hf O O Hf O O O Hf O O O O Hf Hf O O O O Hf O Hf O O O Hf O Hf Hf O O O O O Hf Hf Hf O O O Hf Hf O O Hf O Hf O O O Hf O Hf O O O O Hf O Hf O O O O Rb O Zr Zr O Rb O O O O Rb Rb Zr Zr O", "tags": "011011110011110001000010000011011101011110111101000011001110011110001010212112212221211212111111112222111222212212111221122122111222221121122211111111111111111111", "positions_angstrom": [[9.99, 1.163, 5.67], [7.165, 1.003, 11.2], [2.203, 7.398, 18.608], [6.334, 0.602, 7.459], [10.05, 8.025, 9.618], [7.534, 7.694, 14.615], [8.979, 3.248, 13.674], [9.472, 4.486, 12.727], [8.33, 4.993, 8.162], [7.31, 4.896, 9.426], [0.21, 1.401, 9.396], [3.785, 7.507, 9.689], [7.999, 8.974, 10.768], [0.785, 2.578, 10.385], [10.016, 8.405, 8.05], [2.273, 7.023, 7.28], [2.165, 5.665, 6.382], [8.786, 7.538, 10.543], [5.89, 4.426, 8.746], [10.462, 2.546, 6.459], [2.137, 4.033, 8.451], [7.879, 7.685, 6.236], [3.786, 2.378, 11.492], [8.198, 4.75, 6.545], [9.816, 9.944, 7.549], [5.176, 10.099, 6.908], [4.969, 8.501, 7.129], [7.59, 0.715, 6.441], [6.926, 2.566, 11.542], [7.674, 6.346, 10.171], [8.616, 7.689, 7.674], [3.102, 2.15, 12.95], [0.016, 5.579, 12.163], [6.644, 7.583, 15.896], [2.608, 6.528, 8.805], [7.549, 3.7, 10.529], [9.007, 10.452, 6.224], [2.241, 4.34, 15.223], [3.101, 3.661, 10.798], [7.903, 0.007, 10.162], [3.317, 9.616, 16.53], [3.49, 7.952, 6.685], [2.004, 0.1, 16.545], [9.598, 6.912, 11.824], [9.366, 0.699, 9.967], [2.054, 6.965, 15.524], [8.546, 9.016, 5.473], [5.043, 7.412, 15.503], [6.987, 0.029, 8.824], [0.841, 7.789, 7.329], [8.214, 6.169, 5.702], [1.482, 3.083, 6.098], [4.356, 6.774, 10.941], [1.266, 5.616, 15.037], [6.249, 7.796, 6.392], [5.566, 3.624, 7.347], [1.703, 3.924, 10.032], [1.589, 10.372, 11.91], [3.594, 0.988, 10.636], [2.477, 4.132, 6.866], [10.492, 2.224, 8.041], [7.547, 2.805, 13.009], [2.937, 8.871, 10.187], [1.385, 0.286, 9.299], [5.336, 2.775, 11.675], [5.664, 2.043, 7.66], [4.088, 3.887, 6.719], [4.992, 8.235, 8.718], [2.411, 10.35, 10.483], [6.736, 4.058, 6.298], [0.848, 5.102, 10.822], [9.41, 3.754, 6.115], [3.564, 0.41, 22.514], [8.687, 0.481, 20.325], [2.152, 5.667, 22.998], [5.098, 2.655, 16.951], [4.827, 9.149, 20.553], [8.772, 2.168, 24.478], [8.774, 9.164, 24.479], [3.339, 3.312, 18.908], [1.036, 0.418, 22.713], [6.288, 3.919, 22.714], [0.714, 9.168, 24.525], [5.82, 5.91, 18.536], [10.068, 0.417, 24.105], [1.339, 4.138, 17.849], [8.078, 3.405, 18.172], [2.152, 9.167, 22.999], [2.097, 0.358, 19.193], [8.773, 5.669, 24.481], [9.417, 5.593, 18.652], [8.731, 3.926, 20.114], [7.738, 2.265, 20.825], [7.387, 0.506, 18.786], [5.926, 4.057, 19.333], [6.68, 8.837, 16.95], [3.609, 7.479, 20.348], [6.059, 2.117, 18.652], [8.816, 7.412, 22.521], [3.522, 9.165, 24.472], [8.816, 0.413, 22.522], [0.714, 2.168, 24.526], [1.008, 9.08, 19.168], [1.613, 0.204, 14.923], [0.953, 5.589, 19.241], [6.288, 0.42, 22.713], [3.563, 3.914, 22.515], [1.035, 3.917, 22.71], [4.816, 7.417, 24.1], [2.133, 1.68, 17.01], [7.404, 9.168, 23.006], [2.15, 2.168, 22.998], [7.537, 9.194, 20.865], [5.962, 2.168, 24.527], [4.894, 5.919, 20.414], [10.111, 1.545, 19.525], [0.186, 7.261, 20.125], [4.815, 0.416, 24.099], [10.068, 3.917, 24.104], [1.378, 2.358, 19.128], [2.409, 2.206, 20.918], [1.037, 7.416, 22.712], [6.289, 7.419, 22.715], [4.187, 3.921, 20.554], [4.816, 3.917, 24.099], [5.962, 5.667, 24.527], [7.914, 5.604, 20.892], [6.234, 9.246, 18.951], [7.163, 7.363, 19.088], [7.402, 2.168, 23.005], [3.521, 2.165, 24.469], [3.523, 5.668, 24.47], [0.716, 5.666, 24.525], [10.068, 7.416, 24.104], [4.899, 0.357, 18.64], [8.711, 7.456, 20.364], [3.565, 7.413, 22.514], [5.036, 2.039, 20.535], [2.403, 5.616, 20.758], [8.813, 3.916, 22.522], [7.403, 5.668, 23.007], [5.962, 9.17, 24.526], [3.742, 0.419, 20.374], [0.232, 3.944, 20.187], [4.142, 5.487, 17.347], [8.628, 3.609, 15.189], [4.721, 7.73, 18.497], [6.293, 5.983, 12.791], [1.02, 5.935, 13.396], [3.494, 7.592, 16.769], [1.378, 1.253, 13.326], [0.83, 9.702, 17.232], [3.119, 7.952, 13.038], [10.1, 2.085, 13.511], [10.338, 5.627, 15.808], [2.264, 9.049, 20.871], [9.59, 9.325, 19.515], [5.669, 0.461, 15.292], [9.975, 8.537, 15.012], [8.738, 4.82, 16.824], [3.276, 3.643, 16.885], [7.058, 6.075, 16.732]]}, "structure_after_r2SCAN": {"cell_angstrom": [10.5, 10.5, 30.0], "elements": "O O O Si O O Si O O Si Si Si O O Si Si O Si O Si O Si Si Si O O Si O Si O O O Si Si O O Si O O Si O O Si O O O O O O O O O O Si O Si Si O O Si O O O O O O O O Si O O O O Hf Hf O O O O O O O O Hf Hf O O Hf O O O Hf O O O O Hf Hf O O O O Hf O Hf O O O Hf O Hf Hf O O O O O Hf Hf Hf O O O Hf Hf O O Hf O Hf O O O Hf O Hf O O O O Hf O Hf O O O O Rb O Zr Zr O Rb O O O O Rb Rb Zr Zr O", "tags": "011011110011110001000010000011011101011110111101000011001110011110001010212112212221211212111111112222111222212212111221122122111222221121122211111111111111111111", "positions_angstrom": [[9.99, 1.163, 5.67], [7.186, 0.995, 11.201], [2.288, 7.456, 18.393], [6.334, 0.602, 7.459], [10.034, 8.034, 9.613], [7.589, 7.714, 14.389], [8.975, 3.237, 13.58], [9.485, 4.487, 12.667], [8.33, 4.993, 8.162], [7.31, 4.896, 9.426], [0.215, 1.383, 9.382], [3.782, 7.511, 9.678], [7.983, 8.972, 10.754], [0.799, 2.545, 10.383], [10.016, 8.405, 8.05], [2.273, 7.023, 7.28], [2.165, 5.665, 6.382], [8.763, 7.54, 10.533], [5.89, 4.426, 8.746], [10.462, 2.546, 6.459], [2.137, 4.033, 8.451], [7.879, 7.685, 6.236], [3.797, 2.381, 11.423], [8.198, 4.75, 6.545], [9.816, 9.944, 7.549], [5.176, 10.099, 6.908], [4.969, 8.501, 7.129], [7.59, 0.715, 6.441], [6.935, 2.565, 11.482], [7.65, 6.347, 10.162], [8.616, 7.689, 7.674], [3.166, 2.106, 12.887], [0.005, 5.584, 12.08], [6.711, 7.637, 15.683], [2.608, 6.528, 8.805], [7.596, 3.663, 10.463], [9.007, 10.452, 6.224], [2.295, 4.325, 14.992], [3.072, 3.678, 10.799], [7.907, -0.001, 10.156], [3.37, 9.646, 16.31], [3.49, 7.952, 6.685], [2.055, 0.122, 16.34], [9.586, 6.914, 11.79], [9.376, 0.674, 9.947], [2.117, 6.95, 15.364], [8.546, 9.016, 5.473], [5.107, 7.471, 15.295], [6.987, 0.029, 8.824], [0.841, 7.789, 7.329], [8.214, 6.169, 5.702], [1.482, 3.083, 6.098], [4.344, 6.786, 10.933], [1.33, 5.612, 14.858], [6.249, 7.796, 6.392], [5.566, 3.624, 7.347], [1.683, 3.916, 10.015], [1.578, 10.416, 11.807], [3.6, 1.015, 10.528], [2.477, 4.132, 6.866], [10.492, 2.224, 8.041], [7.511, 2.851, 12.952], [2.939, 8.891, 10.123], [1.396, 0.288, 9.208], [5.348, 2.785, 11.541], [5.664, 2.043, 7.66], [4.088, 3.887, 6.719], [4.992, 8.235, 8.718], [2.419, 10.372, 10.403], [6.736, 4.058, 6.298], [0.782, 5.094, 10.716], [9.41, 3.754, 6.115], [3.634, 0.482, 22.281], [8.742, 0.575, 20.1], [2.221, 5.738, 22.766], [5.18, 2.703, 16.712], [4.893, 9.215, 20.326], [8.842, 2.24, 24.245], [8.844, 9.236, 24.247], [3.417, 3.315, 18.666], [1.106, 0.489, 22.48], [6.357, 3.99, 22.481], [0.784, 9.24, 24.292], [5.901, 5.971, 18.338], [10.138, 0.488, 23.873], [1.435, 4.194, 17.616], [8.104, 3.48, 17.991], [2.222, 9.238, 22.766], [2.142, 0.429, 18.978], [8.843, 5.74, 24.248], [9.504, 5.625, 18.414], [8.83, 3.987, 19.914], [7.782, 2.346, 20.598], [7.457, 0.571, 18.556], [5.952, 4.12, 19.104], [6.765, 8.896, 16.724], [3.693, 7.542, 20.134], [6.124, 2.186, 18.445], [8.885, 7.483, 22.288], [3.592, 9.236, 24.239], [8.886, 0.484, 22.29], [0.784, 2.24, 24.294], [1.084, 9.13, 18.967], [1.617, 0.158, 14.724], [1.036, 5.653, 19.001], [6.358, 0.491, 22.48], [3.633, 3.986, 22.283], [1.105, 3.988, 22.478], [4.886, 7.488, 23.868], [2.186, 1.708, 16.756], [7.474, 9.24, 22.773], [2.22, 2.24, 22.765], [7.588, 9.274, 20.623], [6.032, 2.239, 24.294], [4.967, 5.986, 20.204], [10.134, 1.679, 19.294], [0.239, 7.311, 19.868], [4.885, 0.488, 23.866], [10.138, 3.988, 23.872], [1.433, 2.431, 18.901], [2.473, 2.282, 20.683], [1.107, 7.488, 22.48], [6.359, 7.49, 22.482], [4.233, 3.98, 20.32], [4.886, 3.988, 23.867], [6.032, 5.738, 24.295], [7.987, 5.673, 20.65], [6.304, 9.316, 18.732], [7.258, 7.436, 18.854], [7.472, 2.24, 22.772], [3.591, 2.237, 24.236], [3.592, 5.74, 24.237], [0.785, 5.738, 24.292], [10.138, 7.488, 23.872], [4.963, 0.424, 18.416], [8.776, 7.544, 20.151], [3.635, 7.484, 22.281], [5.098, 2.102, 20.326], [2.477, 5.68, 20.518], [8.883, 3.987, 22.29], [7.473, 5.739, 22.774], [6.032, 9.241, 24.294], [3.808, 0.493, 20.144], [0.333, 4.029, 19.971], [4.224, 5.534, 17.129], [8.658, 3.561, 15.102], [4.807, 7.78, 18.28], [6.145, 5.878, 12.838], [1.082, 5.948, 13.231], [3.564, 7.614, 16.58], [1.379, 1.303, 13.218], [0.878, 9.738, 17.038], [3.118, 8.091, 12.97], [10.051, 2.046, 13.371], [10.387, 5.618, 15.591], [2.336, 9.112, 20.642], [9.692, 9.424, 19.375], [5.73, 0.478, 15.094], [10.023, 8.564, 14.817], [8.784, 4.875, 16.643], [3.372, 3.674, 16.663], [7.11, 6.144, 16.519]]}, "run_times": ["melt and quench of 2 cells with the learned potential PET-MAD, 64 runs (162 atoms): 2,123 to 4,220 s each on 4 vCPUs (AMD EPYC, Intel Xeon).", "r²SCAN relaxation, 127 runs (162 atoms): 100 to 1,238 s each on 16 vCPUs (AMD EPYC, Intel Xeon).", "HSE06 single point, 4 runs (162 atoms): 411 to 592 s each on 16 vCPUs (AMD EPYC)."]}